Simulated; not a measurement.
{"formula": "CaAuInAl", "space_group": "Amm2", "property": "Mössbauer parameters", "of": {"nucleus": "197Au"}, "method": {"name": "r²SCAN", "program": "dft", "known_error": "Those of linear gold(I) were 11 to 38% too small, and those of square-planar gold(III) up to 1.9 mm/s off, most of all where the measured one is near zero."}, "notes": ["Spin–orbit coupling is left out, which can move the gradients at and beside Au and In. In our tests it moved some heavy elements' by next to nothing, and Bi's in Bi₂Se₃ by over half.", "The line was fitted to shifts from −1.47 to +2.45 mm/s, so one outside that range may be further off."], "structure": {"cell": {"a": 7.308, "b": 4.467, "c": 10.647}, "sites": [["Ca", "2a", 0, 0, 0], ["Ca", "2b", 0.5, 0, 0.1466], ["Au", "2a", 0, 0, 0.274], ["Au", "2b", 0.5, 0, 0.8467], ["In", "4c", 0.2978, 0, 0.445], ["Al", "4c", 0.1905, 0, 0.7195]], "relaxed_in": "r²SCAN", "starting_structure": "a calculated one from the Open Quantum Materials Database"}, "values": {"sites": {"Au1": {"isomer_shift_mm_per_s": null, "quadrupole_splitting_mm_per_s": -1.38, "Vzz_1e21_V_per_m2": -13.0, "asymmetry": 0.12, "Vzz_axis": "along b"}, "Au2": {"isomer_shift_mm_per_s": null, "quadrupole_splitting_mm_per_s": -0.33, "Vzz_1e21_V_per_m2": -2.82, "asymmetry": 0.79, "Vzz_axis": "along c"}}}, "ground_state": {"method": "r²SCAN", "program": "dft", "energy_above_hull_meV_per_atom": 37, "magnetic_order": "none"}, "notes_on_the_results": {"notes": ["The parameters are for atoms at rest. Velocities are for the γ ray of 77.3 keV. The splitting has the sign of eQVzz, for the ground level's tabulated quadrupole moment Q of +547 mb (Stone, IAEA, INDC(NDS)-0833, 2021). A site's number counts its element's sites in the structure's order.", "At Au1 the isomer shift comes out as +4.31 mm/s.", "At Au2 the isomer shift comes out as +4.23 mm/s.", "By Löwdin's projections in the DFT code, Au1's d orbitals hold 9.55 electrons, and dxy + dx²−y² − (dxz + dyz)/2 − dz² is +0.03, with z along the axis of Vzz; Au2's d orbitals hold 9.58 electrons, and dxy + dx²−y² − (dxz + dyz)/2 − dz² is −0.01, with z along the axis of Vzz. These counts move charge from anions to cations, so they compare only between sites with like neighbours, and to about 0.03 electron. A positive imbalance makes Vzz more positive, but uneven p orbitals, which aren't counted, often outweigh it.", "The isomer shift is against a source in Pt, from the density at the nucleus by a straight line that is fitted to the measured shifts of 12 sites. It misses those by nearly a fifth of their range, so the shift isn't given as a value."]}, "run_times": {"this_property": ["r²SCAN single point with electric field gradients (8 atoms, 2,240 k-points): 2.3 min on 4 vCPUs (Intel Xeon).", "r²SCAN single point with electric field gradients on a coarser k-mesh as a check (8 atoms, 1,080 k-points): 46 s on 4 vCPUs (Intel Xeon).", "r²SCAN single point (8 atoms, 540 k-points): 49 s on 4 vCPUs (Intel Xeon).", "Together these used 16 vCPU-minutes."]}}